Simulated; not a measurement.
{"formula": "MnScInF6", "space_group": "P312", "property": "magnetocrystalline anisotropy and orbital moments", "method": {"name": "r²SCAN with spin–orbit coupling, in the projected form, by second variation", "program": "dft", "known_error": "On insulators with first-row d³ or high-spin d⁵ ions in our tests, it missed the measured anisotropy by up to 0.35 meV per magnetic atom. On eight of those in the DFT code, second variation missed by up to 0.13 meV, which was half of that crystal's measured value, and gave the wrong sign for one with a tiny anisotropy. r²SCAN has no unique form for spins that can tilt. On 60 random magnets with small cells, in the DFT code but with older PAW data and coarser k-meshes, the spin–orbit part in its multicollinear form, which we trust less, differed from the projected form's by a median of 21%, and had the other sign for 6. In the projected form, second variation came within 10% of self-consistent runs for 56 of the 58 of those that had both."}, "notes": ["These values belong to the calculated collinear order, which may well not be the real one, and another order would have others.", "The anisotropy is for 0 K, and includes the dipolar energy. We haven't tested the orbital moments against measurements.", "The remaining notes are on the crystal's structure and ground state.", "In our tests on five chlorides and bromides, the gap in r²SCAN with a U was up to 1.5 eV too narrow. We have tested no fluoride, whose gap may be several eV too narrow.", "r²SCAN+U can choose the wrong magnetic order, or give one to a crystal that really has none."], "caution": "Some of these results are doubtful; see the notes after them.", "structure": {"cell": {"a": 5.631, "c": 5.71}, "sites": [["Mn", "1a", 0, 0, 0], ["Sc", "1c", "1/3", "2/3", 0], ["In", "1f", "2/3", "1/3", 0.5], ["F", "6l", 0.0556, 0.3468, 0.1943]], "relaxed_in": "r²SCAN+U (U = 1.7 eV on Mn)", "starting_structure": "a calculated one from the Alexandria database"}, "values": {"anisotropy_constant_MJ_per_m3": -0.0025, "anisotropy_energy_meV_per_magnetic_atom": -0.0025, "easy_plane_at_right_angles_to": "c", "direction_is_clear_of_the_known_error": false, "spin_magnetisation_T": 0.37, "orbital_moments_μB": {"spins along c": {"Mn": 0.002}, "spins along [1 −1 0]": {"Mn": 0.002}}}, "ground_state": {"method": "r²SCAN+U", "program": "dft", "energy_above_hull_meV_per_atom": 69, "magnetic_order": "ferromagnetic", "kind_of_order_is_decided_in_this_method": false}, "notes_on_the_results": {"notes": ["Spin–orbit coupling is added to the collinear state by second variation. In r²SCAN the spin moments within atomic spheres are Mn 4.26, F 0.03 μB. This calculation leaves out the U, so its moments and gap differ from the ground state's. Without spin–orbit coupling, and on a rough k-mesh, the gap is about 3.6 eV.", "The spins come out lying in the plane at right angles to c. Along c they cost 0.0025 meV per magnetic atom more, so K = −0.0025 MJ/m³. K is less than semilocal functionals usually miss by in an insulator, so which direction is easier isn't settled.", "In meV per magnetic atom, the energy along [1 −1 0] less that along c is made of +0.0075 from spin–orbit coupling in second variation and −0.0100 from the dipolar fields between the atoms (without a sample's shape). Half the change in each element's spin–orbit energy is Mn +0.0027, Sc −0.0001, In +0.0001, F +0.0046. That splits what two elements cause together equally between them, and would add up to the first part if second order were exact.", "Orbital moments are means over a site's atoms, projected on orthogonalised (Löwdin) atomic orbitals, in second variation, and positive where parallel to the atom's spin.", "The anisotropy field 2|K|/M would be 0.0172 T, but no field, magnetic hardness or energy product is given as a value, since K's sign isn't settled.", "The dipolar part is summed over the spin density of the run without spin–orbit coupling. It leaves out each atom's field on itself, taking an atom to be all the points that lie nearest to it. With touching spheres as the atoms, it would be −0.0032 meV per magnetic atom, in place of −0.0100.", "In its projected form, r²SCAN sees the spin density only along the direction that is being tested, so a tilt of the spins away from that direction has no exchange field.", "The finest k-mesh has 512 points, with a smearing of 0.05 eV. The directions are compared by their free energies at that smearing. The PAW data and the cutoff, of 627 eV, are the defaults of the DFT code.", "The remaining notes are on the crystal's structure and ground state.", "The magnetic order is undecided, since the lowest states are too close to rank with confidence.", "The gap depends on the order: in r²SCAN+U and on the same k-points, another state, with opposed spins and no net moment, has a gap that is 0.26 eV wider."]}, "run_times": {"this_property": ["r²SCAN single point (9 atoms, 4×4×4 k-mesh, spin-polarised): 13 s on 4 vCPUs (Intel Xeon).", "NumPy and SciPy, dipolar sum over the spin density: 7 s on 4 vCPUs (Intel Xeon).", "r²SCAN single point with force-theorem magnetic anisotropy, continued from the converged state (9 atoms, 4×4×4 k-mesh, 8×8×8 k-mesh for the non-self-consistent bands, spin-polarised): 75 s on 4 vCPUs (Intel Xeon).", "Together these used 6.3 vCPU-minutes."]}}